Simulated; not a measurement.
{"formula": "Ti3RuSe6", "space_group": "R-3", "property": "magnetic ground state among collinear orders", "method": {"name": "r²SCAN", "program": "dft", "known_error": "On metals with no moment on V to Ni or in an f shell in our tests, it told rightly whether a magnet has a net moment or is an antiferromagnet in 4 of 7, gave moments to 7 of 18 that have no magnetic order, and made weak magnets' moments several times too large. Its competing phases and elements may have used any of our builds. Put on one zero, their energies agreed within 0.13 meV per atom in nine of ten, but about one magnetic run in fifty ended in another state."}, "notes": ["The moments are spins alone, and a site's is that within a sphere whose radius is about 0.4 of its atom's shortest bond.", "A label such as Ti1 counts that element's sites, in the structure's order.", "The polarisation is averaged over about 0.1 eV."], "caution": "Some of these results are doubtful; see the notes after them.", "values": {"magnetic_order": "ferromagnetic", "kind_of_order_is_decided_in_this_method": false, "net_moment_μB_per_formula_unit": 0.82, "magnetisation_T": 0.049, "site_moments_μB": {"Ti1": 0.29, "Ti2": 0.17, "Ru": 0.1}, "spin_polarisation_at_fermi_level_percent": 9, "list_of_orders": [{"order": "parallel spins", "energy_meV_per_magnetic_atom": 0}, {"order": "no moments", "energy_meV_per_magnetic_atom": 0.9}]}, "structure": {"cell": {"a": 6.182, "c": 17.818}, "sites": [["Ti", "3a", 0, 0, 0], ["Ti", "6c", 0, 0, 0.3328], ["Ru", "3b", 0, 0, 0.5], ["Se", "18f", 0.001, 0.3349, 0.5804]], "relaxed_in": "r²SCAN", "starting_structure": "a calculated one from the Alexandria database"}, "ground_state": {"method": "r²SCAN", "program": "dft", "energy_above_hull_meV_per_atom": 34}, "notes_on_the_results": {"notes": ["By their coarse meshes of k-points, the list's energies can be several meV off.", "The magnetic order is undecided, since the lowest states are too close to rank with confidence. One of them has no moments, and the values are for another. DFT often gives a metal weak moments that the real one lacks, so this one's may not be real.", "This is the lowest state found from eight collinear starts. The list's distances and energies, per Ti, are from rougher runs with fewer k-points, on the structure relaxed from parallel spins. With the full k-points, and relaxed only where that promised a gain, the best other state lies 1.2 meV per Ti higher."]}}